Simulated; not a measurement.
{"formula": "NbRu", "space_group": "P4/mmm", "property": "shifts of the vibrations at Γ with pressure", "method": {"name": "harmonic modes at Γ, from force constants by perturbation theory in r²SCAN, in cells with 2% less and more volume, with the shape and atoms relaxed", "program": "The DFT code, with our own scripts for the modes and their slopes", "known_error": "In our only test on a metal, Sb, the slope was nearly twice the measured one, while in 14 insulators without moments, half of 62 measured slopes, all under 10 cm⁻¹ per GPa, were met within 0.4."}, "notes": ["A Grüneisen parameter is −d ln ν/d ln V, and a slope is that times the frequency over the bulk modulus, both at zero pressure and 0 K.", "In our tests, two codes' Grüneisen parameters differed by up to 0.15 for lines above 170 cm⁻¹, and mostly by up to 0.4 for those from 90 to 150, and none under 90 was compared. For a line near 90 cm⁻¹ that pressure softens fast, they were −5.9 and −4.4.", "The k-points can move a metal's low modes far: in our tests a denser mesh raised one by half in one metal, and made a large imaginary one real in another.", "Wavevectors q are in the reciprocal axes of the conventional cell.", "The remaining notes are on the crystal's structure and ground state.", "A real form can lie above another if it is made at high pressure or temperature. DFT can also misrank two forms, as r²SCAN puts rutile above anatase, and hcp Co above bcc."], "caution": "Some of these results are doubtful; see the notes after them.", "structure": {"cell": {"a": 3.051, "c": 3.39}, "sites": [["Nb", "1a", 0, 0, 0], ["Ru", "1d", 0.5, 0.5, 0.5]], "relaxed_in": "r²SCAN", "starting_structure": "a calculated one from the Materials Project"}, "values": {"highest_mode_slope_cm-1_per_GPa": 2.1, "highest_mode_gruneisen_parameter": 3.4, "least_gruneisen_parameter_of_modes_from_50_cm-1": 3.4, "modes": [{"frequency_cm-1": 128, "symmetry": "A2u", "allowed_in": "infrared", "gruneisen_parameter": 5.0, "slope_cm-1_per_GPa": 2.6, "kinetic_energy_and_motion": "Nb 52%, Ru 48%"}, {"frequency_cm-1": 153, "symmetry": "Eu", "allowed_in": "infrared", "gruneisen_parameter": 3.4, "slope_cm-1_per_GPa": 2.1, "kinetic_energy_and_motion": "Nb 52%, Ru 48%"}], "bulk_modulus_GPa": 248, "percent_change_of_axes_for_1_percent_of_volume": {"a": 0.33, "c": 0.34}}, "ground_state": {"method": "r²SCAN", "program": "dft", "energy_above_hull_meV_per_atom": 80, "magnetic_order": "none"}, "notes_on_the_results": {"notes": ["If it's really a metal, free electrons largely hide the infrared lines.", "Its harmonic spectrum, by frozen waves, has a mode of 158i cm⁻¹ at q = (1/4, 1/4, 1/2), so the crystal may distort at 0 K, and all of this is for the undistorted structure.", "The remaining notes are on the crystal's structure and ground state.", "The crystal lies 80 meV per atom above another structure of this formula, one built by analogy with a form of Nb₅VRu₆, in space group Immm."]}, "run_times": {"this_property": ["r²SCAN relaxation in a fixed cell, 5 runs (2 atoms, 6,656 k-points, 1 step): 8 s each on 4 vCPUs (AMD EPYC), summing to 40 s.", "r²SCAN DFPT Γ-point phonons with their ground state, 3 runs (2 atoms, 6,300 k-points): 47 to 92 s each on 16 vCPUs, summing to 3.2 min.", "Together these used 54 vCPU-minutes."]}}